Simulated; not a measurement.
{"formula": "RbMnP3O9", "space_group": "Pnma", "property": "magnetic ground state among collinear orders", "method": {"name": "r²SCAN+U (U = 1.7 eV on Mn)", "program": "dft", "known_error": "On oxides and halides with a U in our tests, it told rightly whether a magnet has a net moment or is an antiferromagnet in 158 of 184, missed measured ordered moments by 0.3 μB on average, and gave an order to 10 of 11 that really have none. Its competing phases and elements may have used any of our builds. Put on one zero, their energies agreed within 0.13 meV per atom in nine of ten, but about one magnetic run in fifty ended in another state."}, "notes": ["The moments are spins alone, and a site's is that within a sphere whose radius is about 0.4 of its atom's shortest bond.", "In our tests on oxides of divalent Mn or Ni, the gap in r²SCAN with a U was mostly too narrow, by up to 1.8 eV."], "caution": "Some of these results are doubtful; see the notes after them.", "values": {"magnetic_order": "antiferromagnetic", "kind_of_order_is_decided_in_this_method": false, "net_moment_μB_per_formula_unit": 0.0, "site_moments_μB": {"Mn": [4.26, -4.26]}, "list_of_orders": [{"order": "the ground state's order (spins opposed in all of the Mn–Mn pairs at 4.81 Å, none at 6.44 Å and none at 7.37 Å)", "energy_meV_per_magnetic_atom": -0.5}, {"order": "spins opposed in all of the Mn–Mn pairs at 4.81 Å, all at 6.44 Å and none at 7.37 Å", "energy_meV_per_magnetic_atom": -0.4}, {"order": "spins opposed in all of the Mn–Mn pairs at 4.81 Å, half at 6.44 Å and all at 7.37 Å", "energy_meV_per_magnetic_atom": -0.3}, {"order": "spins opposed in half of the Mn–Mn pairs at 4.81 Å, none at 6.44 Å and none at 7.37 Å", "energy_meV_per_magnetic_atom": -0.3}, {"order": "parallel spins", "energy_meV_per_magnetic_atom": 0}]}, "structure": {"cell": {"a": 9.477, "b": 7.371, "c": 12.204}, "sites": [["Rb", "4c", 0.0973, 0.25, 0.085], ["Mn", "4c", 0.4856, 0.25, 0.7161], ["P", "4c", 0.202, 0.25, 0.5446], ["P", "8d", 0.2464, 0.0472, 0.3488], ["O", "4c", 0.0974, 0.25, 0.6337], ["O", "4c", 0.2913, 0.25, 0.312], ["O", "4c", 0.3568, 0.25, 0.5672], ["O", "8d", 0.1199, 0.0531, 0.8698], ["O", "8d", 0.1427, 0.5224, 0.2682], ["O", "8d", 0.1673, 0.0817, 0.4636]], "relaxed_in": "r²SCAN+U (U = 1.7 eV on Mn)", "starting_structure": "a calculated one from the Materials Cloud three-dimensional crystals database, as copied in the data set Massive Atomic Diversity"}, "ground_state": {"method": "r²SCAN+U", "program": "dft", "energy_above_hull_meV_per_atom": 0}, "notes_on_the_results": {"notes": ["By their coarse meshes of k-points, the list's energies can be several meV off.", "The lowest orders that were compared lie within 1 meV per magnetic atom of each other, so in this method the crystal would order only below about 10 K, if at all, unless other pairs of spins couple more strongly.", "The magnetic order is undecided, since the lowest states are too close to rank with confidence. One of them has a net moment of 2.5 μB per formula unit, and the values are for another. Spins are opposed in all of the Mn–Mn pairs at 4.81 Å and in none at 6.44 Å. The spins form alternating (100) layers, 4.7 Å apart.", "This is the lowest state found from 11 collinear starts. The list's distances and energies, per Mn, are from rougher runs with fewer k-points, on the structure relaxed from parallel spins. With the full k-points, and relaxed only where that promised a gain, this state lies 0.5 meV per Mn below parallel spins. Relaxing this order promised next to no gain, so its structure is the one to which the parallel start relaxed. The gap depends on the order: in r²SCAN+U and on the same k-points, another state, with a net moment of 2.5 μB per formula unit, has a gap that is 0.08 eV narrower. In the rougher runs, an opposed order at −0.5 meV per Mn has a gap in r²SCAN+U that is 0.13 eV wider than parallel spins'. The list leaves out further states, from −0.2 up."]}}